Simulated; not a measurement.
{"formula": "Cs2PbCuCl5", "space_group": "Cmc2_1", "property": "orbital make-up of the electronic states", "method": {"name": "r²SCAN+rVV10, with Löwdin's projections of the states", "program": "our DFT code", "known_error": "In our tests on 61 crystals, our DFT code and VASP agreed within 0.05 eV on a centre and 1 point on a share nine times in ten, but another choice of orbitals often changes a share by 10 to 60% of itself, and typically moves a centre by 0.1 eV, or by 0.3 for an early metal's d and 0.7 for a metal's p."}, "notes": ["Our DFT code projects the states on free atoms' orbitals, made orthogonal by Löwdin's method, and our own script averages over energy, so counts and shares are approximate.", "A shell's centre is the mean energy of the middle 80% of its filled states, over all its element's atoms, and its marks are the means around their 10% and 90% points. Its count includes its share of the bonds, so a formally empty shell has one too.", "Energies are from the valence-band top, and states are counted down to −12 eV, or −17 for Cs 5p, Pb 6s, Pb 6p and Cl 3p. A shell may have gaps between its marks, so its centre is a mean and needn't be a level. Weight in a distant band can pull a mark far out, and the centre too.", "The shares of the highest filled and the lowest empty state are means over any states that are degenerate with them. Those within 0.3 eV can differ, since a flatter band nearby can outweigh that state.", "The rest of the states lies in shells that aren't named, such as most elements' outer s, or in no orbital, as between the atoms. At the lowest empty state it is so large that the named shells are a poor description. Most metals' empty p shells aren't projected on, so their neighbours' counts and shares take in part of that weight.", "The empty d shell of Cs isn't projected on, so the other atoms' shares take in part of that weight.", "These states are calculated without spin–orbit coupling, which would split Cs 5p and Pb 6p.", "The remaining notes are on the crystal's structure and ground state.", "r²SCAN binds monovalent Cu in halides too weakly against divalent Cu and the metal, by 0.3 to 0.5 eV for each Cu atom in our tests against measurement. So it makes the real CuCl, CuBr and CuI unstable, and halides with less Cu too stable.", "r²SCAN+rVV10 puts Cu's and Ag's filled d levels too high, so such a compound's gap is typically 1 to 2 eV too narrow, and can close.", "With spin–orbit coupling a gap in r²SCAN+rVV10 is usually too narrow, so it needn't be nearer the real one than the gap without."], "caution": "The crystal's structure or ground state is in some doubt; see the notes after the results.", "values": {"filled_shells": {"Cs 5p": {"electrons_per_atom": 6.0, "centre_eV": -8.2, "lower_mark_eV": -8.6, "upper_mark_eV": -7.6}, "Pb 6s": {"electrons_per_atom": 1.9, "centre_eV": -7.67, "lower_mark_eV": -9.3, "upper_mark_eV": -2.2}, "Pb 6p": {"electrons_per_atom": 1.3, "centre_eV": null, "lower_mark_eV": null, "upper_mark_eV": -3.4}, "Cu 3d": {"electrons_per_atom": 9.8, "centre_eV": -0.96, "lower_mark_eV": -2.7, "upper_mark_eV": -0.3}, "Cl 3p": {"electrons_per_atom": 5.6, "centre_eV": -3.53, "lower_mark_eV": -5.0, "upper_mark_eV": -2.4}}, "shares_within_0.3_eV_of_the_valence_band_top_percent": {"Cu 3d": 76, "Cl 3p": 22, "the rest": 3}, "shares_within_0.3_eV_of_the_conduction_band_bottom_percent": {"Pb 6p": 56, "Cl 3p": 14, "Cu 3d": 2, "Pb 6s": 1, "the rest": 29}, "shares_of_the_highest_filled_state_percent": {"Cu 3d": 73, "Cl 3p": 24, "the rest": 3}, "shares_of_the_lowest_empty_state_percent": {"Pb 6p": 36, "Cl 3p": 13, "Cu 3d": 3, "Pb 6s": 1, "the rest": 47}}, "structure": {"cell": {"a": 4.145, "b": 19.282, "c": 13.767}, "sites": [["Cs", "4a", 0, 0.125, 0], ["Cs", "4a", 0, 0.1111, 0.3826], ["Pb", "4a", 0, 0.1956, 0.6998], ["Cu", "4a", 0, 0.4705, 0.1928], ["Cl", "4a", 0, 0.032, 0.6228], ["Cl", "4a", 0, 0.3028, 0.0541], ["Cl", "4a", 0, 0.2845, 0.3434], ["Cl", "4a", 0, 0.3359, 0.6913], ["Cl", "4a", 0, 0.4737, 0.3546]], "relaxed_in": "r²SCAN+rVV10", "starting_structure": "a calculated one from the Alexandria database"}, "ground_state": {"method": "r²SCAN+rVV10", "program": "our DFT code", "energy_above_hull_meV_per_atom": 39, "magnetic_order": "none"}, "notes_on_the_results": {"notes": ["Part of Pb 6p lies far down, among the s bands, which pull its lower mark down to −15.7 eV, and can pull its centre too, which comes out at −5.79 eV, so neither is given as a value.", "The highest energy at which Cs 5p holds most of the states is −7.82 eV, and the next band begins 1.95 eV above that.", "The remaining notes are on the crystal's structure and ground state.", "The crystal's relaxation moved far from the starting structure."]}, "run_times": {"this_property": ["Our DFT code, r²SCAN+rVV10 single point with density of states (18 atoms, 108 k-points, 784-point k-mesh for the density of states): 78 s on 16 vCPUs (AMD EPYC)."]}}